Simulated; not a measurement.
{"formula": "Er3CuSnS7", "space_group": "P6_3", "property": "surface energy and band edges", "of": {"face": "(1 1 -2 0)", "termination": "half a plane of Cu2Sn2S2, with ErS2 at 0.18 Å beneath it as cut"}, "method": {"name": "r²SCAN on a slab, with HSE06 for the band edges that are marked so", "program": "our DFT code", "known_error": "In our tests on ten faces, ionisation energies were on average 0.4 eV off in HSE06 and 0.8 in r²SCAN, and up to 1.1 and 1.7 too low (MgO), and seven faces' affinities 0.3 and 0.4 eV off on average, and up to 0.9 and 1.2; the surface energy is untested."}, "notes": ["The band edges are the crystal's own, and leave out the face's states in the gap.", "The cut leaves half of one plane on each side, and a face that ends in a whole plane can have very different values.", "The band edges leave out the 4f levels of Er, which may really lie in the gap and set the ionisation energy or the affinity.", "The slab is bare and stoichiometric. A learned potential (PET-OMat) chose its cut and starting positions, from which r²SCAN relaxed it, with its middle held. A reconstruction may have been missed.", "The values leave out spin–orbit coupling.", "The remaining notes are on the crystal's structure and ground state.", "Er is calculated as trivalent, with its 4f electrons held in the core, so their moment and levels are left out. Its PAW file is pslibrary's, regenerated with an added f projector that was set by agreement with VASP.", "r²SCAN puts Cu's and Ag's filled d levels too high, so such a compound's gap is typically 0.6 to 1.1 eV too narrow, and can close.", "The ground state's values with spin–orbit coupling are our DFT code's without it, plus the changes that VASP finds in r²SCAN, since our DFT code can't add it with our PAW files that hold 4f electrons in the core."], "caution": "Some of these results are doubtful; see the notes after them.", "structure": {"cell": {"a": 9.634, "c": 6.234}, "sites": [["Er", "6c", 0.1553, 0.3604, 0], ["Cu", "2a", 0, 0, 0.1217], ["Sn", "2b", "1/3", "2/3", 0.4358], ["S", "2b", "1/3", "2/3", 0.8182], ["S", "6c", 0.0817, 0.5592, 0.2521], ["S", "6c", 0.1191, 0.2628, 0.5859]], "relaxed_in": "r²SCAN", "starting_structure": "a calculated one from the Materials Project", "slab": {"atoms": 120, "thickness_A": 24.1, "surface_cell": {"a": 6.23, "b": 16.69, "gamma": 90.0}}}, "values": {"surface_energy_J_per_m2": 0.83, "ionisation_energy_eV": 6.0, "electron_affinity_eV": 4.22, "ionisation_energy_hse06_eV": 6.48, "electron_affinity_hse06_eV": 4.0, "gap_at_face_eV": 1.38, "filled_surface_states_above_valence_top_eV": 0.41, "tensile_surface_stress_averaged_over_directions_N_per_m": 0.0, "outer_atoms_move_out_from_slab_middle_A": {"Cu": -0.76, "Sn": -0.56, "S": 0.16}}, "ground_state": {"method": "r²SCAN", "program": "our DFT code", "energy_above_hull_meV_per_atom": 31, "magnetic_order_without_4f_moments": "none"}, "notes_on_the_results": {"notes": ["Relaxing forms new S–S bonds of 2.12 Å.", "It moves Cu atoms by up to 1.2 Å, so the values are of a face that has rearranged, and may no longer end as it was cut.", "The surface stress isn't converged with thickness: a thinner slab gives 0.4 N/m.", "The cut breaks 9.6 Er–S (2.70 to 2.86 Å), 3.8 Sn–S (2.38 to 2.40 Å) and 1.9 Cu–S (2.21 Å) bonds per nm², besides 3.8 Er–Cu (3.11 Å) contacts, for the two new faces together.", "Another cut of this face gives 0.78 J/m²."]}, "run_times": {"this_property": ["The learned potential PET-OMat, first guess at the structure, which DFT may not use (24 atoms): 11 s on 4 vCPUs (AMD EPYC).", "The learned potential PET-OMat, screening and relaxations of candidate slabs, 5 runs (at most 128 atoms): from 76 s (1 face) to 7.6 min (13 faces) on 16 vCPUs (AMD EPYC), summing to 17 min.", "Our DFT code, r²SCAN relaxation in a fixed cell, 8 runs (cell with vacuum): from 34 s (48 atoms, 6 k-points, 5 steps) to 7.3 min (120 atoms, 3 k-points, 11 steps) on 16 vCPUs (Intel Xeon), summing to 17 min.", "Our DFT code, r²SCAN single point, 22 runs: from 23 s (72 atoms, 2 k-points, cell with vacuum) to 60 min (120 atoms, 25 k-points, cell with vacuum) on 16 vCPUs (Intel Xeon), summing to 2.6 h.", "Our DFT code, r²SCAN single point, 6 runs: from 47 s (24 atoms, 28 k-points) to 89 s (24 atoms, 30 k-points) on 4 vCPUs (Intel Xeon), summing to 6.2 min.", "Our DFT code, r²SCAN single point with band energies, 4 runs (bands at 14 k-points, cell with vacuum): from 2.2 min (72 atoms, 12 k-points) to 5.8 min (120 atoms, 8 k-points) on 16 vCPUs (Intel Xeon), summing to 16 min.", "Our DFT code, r²SCAN single point with band energies (24 atoms, 36 k-points, bands at 1 k-point): 51 s on 4 vCPUs (Intel Xeon).", "Our DFT code, HSE06 single point with band energies (24 atoms, 36 k-points, bands at 2 k-points): 4.9 min on 16 vCPUs (Intel Xeon).", "Our DFT code, HSE06 single point, 4 runs (cell with vacuum): from 35 min (48 atoms, 4 k-points) to 55 min (72 atoms, 2 k-points) on 16 vCPUs (Intel Xeon), summing to 2.8 h.", "Together these used 101 vCPU-hours.", "These runs were for 8 cuts of its faces together."]}}